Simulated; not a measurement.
{"property": "adsorption energy", "adsorbate": "ClF3", "adsorbate_name": "chlorine trifluoride", "adsorbate_formula": "ClF3", "surface": "bare anatase TiO₂(101)", "series": ["Adsorption of fluorinating gases on bare anatase TiO₂(101), changing the gas", "Adsorption of the compounds MF3 on bare anatase TiO₂(101), changing the central atom M", "Adsorption of ClF3 on bare oxides, changing the oxide"], "definition": "The energy of the slab with one adsorbate, less those of the relaxed clean slab and the free adsorbate, so that a negative one means binding. It has no zero-point, thermal or spin–orbit term.", "method": "Plane-wave PAW DFT, with a dipole correction and Gaussian smearing of 0.01 eV, extrapolated to none. r²SCAN+rVV10 relaxed the slabs at a cutoff of 570 eV with the Γ point. rev-vdW-DF2, RPBE-D3, HSE06-D3 and ωB97M-V are self-consistent single points on those structures, at 510 eV (570 for ωB97M-V). D3 is the dftd3 library's, with zero damping for RPBE and Becke–Johnson damping for HSE06. The free adsorbate is in a box, at Γ. The DFT code's cutoffs are the middle of a smooth edge, and its single points have its search for lower electronic states. The slab's runs have no spin, and that with the adsorbate was tested for a magnetic state.", "slab": "The slab was cut from the bulk crystal, with 4 corrugated layers, of which the lowest is held. Its back is bare and relaxed. Its cell has 96 O and 48 Ti, and one adsorbate on one side, which is 0.86 per nm².", "search": "The learned potential PET-MAD with D3 and another learned potential proposed poses from 208 starts and 48 further moves. DFT took a few steps in 12 trials, and went on to relax 7. The search was for the whole molecule, and didn't look for its reactions, whose products may lie much lower. Starts were put in contact, so a barrier may lie between the gas and a structure here.", "known_errors": "Against 25 measured energies of small molecules on bare MgO, TiO₂ and ZnO, r²SCAN+rVV10 passed our check. It missed them by 0.12 eV on average (20% of their mean), always binding too strongly, and changes between like cases by 0.08 eV (23%). The other methods' errors in the energies were 9% in rev-vdW-DF2, 17% in RPBE-D3, 24% in HSE06-D3 and 19% in ωB97M-V. None of those adsorbates had Cl or F, so this case counts as unchecked. In 76 adsorptions of molecules on silicon and, less often, its oxide and nitride, mostly weak ones, the mean differences from our values corrected to CCSD(T) were 8% (0.05 eV) for r²SCAN+rVV10, 10% for rev-vdW-DF2, 12% for ωB97M-V, 15% for RPBE-D3 and 17% for HSE06-D3. In 70 random cases, two searches that were at least as thorough as this one differed by over 0.05 eV in five (by up to 1.2 eV, or about 50%), and in a sixth only one of them found a minimum with the molecule whole. So a lower structure is missed in a few per cent or more. In 25 cases, 1.3 to 2 times the area moved the energy by 0.02 eV on average (1%), and 0.19 at most. In 27 cases on nine crystalline faces, a slab half as thick again moved it by 0.01 eV on average (1%) and 0.08 at most, but on rutile TiO₂(110) the thickness moved it by up to 0.3 eV (12%).", "adsorption_energy_eV": {"r²SCAN+rVV10": -1.21, "rev-vdW-DF2": -1.1, "RPBE-D3": -0.71, "HSE06-D3": -0.79, "ωB97M-V": -0.72}, "agreement": "The 5 functionals agree on the sign. They span 0.50 eV, or 41% of r²SCAN+rVV10's value.", "lower_product_from_another_start": {"about": "So in r²SCAN+rVV10 the whole adsorbate is at best metastable. The barrier to this wasn't calculated and may be high, and other products may lie lower.", "binding": "It is split into ClF2 (bonded to the surface's O) and F (bonded to the surface's Ti). Within the adsorbate 1 Cl–F bond opened.", "energy_from_the_same_zero_eV": {"r²SCAN+rVV10": -1.39, "rev-vdW-DF2": -1.16, "RPBE-D3": -0.89, "HSE06-D3": -1.26, "ωB97M-V": -1.24}}, "log10_of_the_desorption_rate_per_s": {"about": "Only an estimate, which takes the binding energy for the barrier. Its prefactor of 1e16 per second is assumed, and could be off by two or three powers of ten. Each 0.1 eV of error in the energy is about another, and r²SCAN+rVV10 mostly binds too strongly, so the true rate is probably higher, and may lie outside the range. A reaction may come first.", "150 °C": {"r²SCAN+rVV10": 2, "range_over_the_functionals": [2, 8]}, "300 °C": {"r²SCAN+rVV10": 5, "range_over_the_functionals": [5, 10]}}, "in_r²SCAN+rVV10": {"geometry": {"about": "A bond here is a distance within 0.4 Å of the sum of two covalent radii, or 0.3 Å with H.", "binding": "2 of its F are each bonded to 1 Ti of the surface; its Cl is bonded to 1 O of the surface.", "bonds_to_the_surface": {"adsorbate F (which had bonds to 1 Cl) to surface Ti (which had bonds to 5 O)": {"ang": [2.18, 2.18], "bond_index_ICOBI": [0.21, 0.21]}, "adsorbate Cl (which had bonds to 3 F) to surface O (which had bonds to 3 Ti)": {"ang": [2.03], "bond_index_ICOBI": [0.38]}}, "height_of_its_lowest_F_over_the_outermost_O_ang": 1.29, "its_most_changed_bonds_free_and_adsorbed_ang": {"Cl–F": [[1.713, 1.851], [1.713, 1.848], [1.614, 1.682]]}, "angles_free_and_adsorbed_deg": {"at its bonded Cl": [[87.7, 87.7, 175.5], [96.1, 96.2, 167.7]]}, "largest_move_in_the_slab_but_for_H_ang": {"Ti": 0.17}, "shortest_distance_to_its_periodic_images_ang": 7.65}, "parts_of_the_energy_eV": {"straining_the_slab": 0.41, "straining_the_adsorbate": 0.48, "joining_the_two_in_those_shapes": -2.1}, "rVV10's_term_within_the_whole_eV": -0.27, "bader_charges_e": {"net_on_the_adsorbate's_atoms": -0.27, "at_its_closest_bonds_before_and_after": {"adsorbate F (which had bonds to 1 Cl)": [-0.47, -0.52], "surface Ti (which had bonds to 5 O)": [2.29, 2.33], "adsorbate Cl (which had bonds to 3 F)": [1.31, 1.17], "surface O (which had bonds to 3 Ti)": [-1.23, -1.11]}}, "dipole_of_the_free_adsorbate_debye": 0.57, "shift_of_the_vacuum_level_on_adsorption_eV": 0.31, "vibrations": {"about": "Harmonic and unscaled. The slab is fixed but for atoms bonded to the adsorbate (unless 6.5 or more times as heavy as their partner), so some modes are partly the slab's. The zero-point change is with all of it fixed. The adsorbed list has only modes with over 12% of their kinetic energy on the adsorbate, so it may lack the Cl–O stretching against the surface, in which mostly the slab's lighter atom moves. Modes against the surface are rough, and those under 100 cm⁻¹ aren't listed.", "free_per_cm": [741, 699, 522, 418, 326, 309], "adsorbed_per_cm": [639, 587, 544, 486, 469, 438, 397, 335, 319, 317, 273, 199, 182, 171, 153, 136], "change_of_zero_point_energy_on_adsorption_eV": 0.03}, "other_relaxed_structures": [{"binding": "Its F is near enough to the surface's Ti for a long or partial bond.", "closest_bonds": ["adsorbate F (which had bonds to 1 Cl) to surface Ti (which had bonds to 5 O), 2.57 Å"], "energy_from_the_same_zero_eV": -0.37}], "structure": {"about": "In Å, from the slab's nearest atom, with z along the outward normal.", "cell_ang": [[11.325, 0.0, 0.0], [0.0, 10.247, 0.0], [0.0, 0.0, 34.0]], "adsorbate": ["Cl 0.00 -0.30 2.01", "F 1.84 -0.29 1.81", "F 0.00 -0.53 3.67", "F -1.84 -0.29 1.81"], "nearest_atoms_of_the_slab": ["O 0.00 0.00 0.00", "Ti -1.98 0.50 -0.22", "Ti 1.98 0.50 -0.22", "O -1.91 2.15 0.56", "O 1.91 2.15 0.56", "O -3.81 -0.02 -0.13", "O 3.81 -0.02 -0.13", "O -1.87 -1.43 -0.92", "O 1.87 -1.43 -0.92", "O 0.00 -3.02 0.49", "Ti 0.00 -1.88 -0.96", "O -3.76 -3.02 0.50", "O 3.76 -3.02 0.50", "Ti -3.77 -1.86 -0.91", "Ti 3.77 -1.86 -0.91"]}}, "orbital_levels_from_the_vacuum_eV": {"about": "A thin slab's edges differ from a thick crystal's, and may be those of either face. An empty level within 1.2 eV of the vacuum is left out.", "r²SCAN+rVV10": {"clean_slab_over_the_whole_zone": {"highest_filled": -7.73, "lowest_empty": -4.96}, "free_adsorbate": {"highest_filled": -8.42, "lowest_empty": -4.98}, "clean_slab_on_the_mesh": {"highest_filled": -7.85, "lowest_empty": -4.96}, "with_the_adsorbate_on_the_mesh": {"highest_filled": -8.15, "lowest_empty": -5.27, "shares_of_those_on_the_adsorbate": [0.0, 0.02]}}, "HSE06": {"clean_slab_over_the_whole_zone": {"highest_filled": -8.46, "lowest_empty": -4.55}, "free_adsorbate": {"highest_filled": -9.54, "lowest_empty": -4.42}, "clean_slab_on_the_mesh": {"highest_filled": -8.58, "lowest_empty": -4.55}, "with_the_adsorbate_on_the_mesh": {"highest_filled": -8.88, "lowest_empty": -4.86, "shares_of_those_on_the_adsorbate": [0.0, 0.03]}}}, "runs_below": "They are those on the slab with its adsorbate, and any that ran out of memory. The references' had like inputs, and are left out with their warnings. The first steps were stopped after six on purpose, which the DFT code can call a failure.", "run_times": ["relaxations with a learned potential, and not DFT (148 atoms): 25 s on one shared H100.", "search for poses with the learned potential PET-MAD-S 1.6.0 and D3 (148 atoms): 2,523 s on 16 vCPUs (AMD EPYC).", "r²SCAN+rVV10 first steps from several poses in the DFT code, 4 runs (148 atoms): 218 to 514 s each on 8 vCPUs (AMD EPYC).", "r²SCAN+rVV10 relaxation, 6 runs (148 atoms): 140 to 491 s each on 8 vCPUs (AMD EPYC).", "r²SCAN+rVV10 forces at displaced structures, for vibrations, in the DFT code (148 atoms): 2,085 s on 8 vCPUs (AMD EPYC).", "r²SCAN+rVV10 single point, 2 runs (148 atoms): 557 to 708 s each on 8 vCPUs (AMD EPYC).", "run in the DFT code that needed more memory: 286 s on 8 vCPUs (AMD EPYC).", "r²SCAN+rVV10 single point (148 atoms): 155 s on 16 vCPUs (AMD EPYC).", "rev-vdW-DF2 and RPBE single points, 2 runs (148 atoms): 65 s each on 8 vCPUs (AMD EPYC).", "HSE06 single point, 2 runs (148 atoms): 21 to 24 s each on one H200.", "ωB97M-V single point, 2 runs (148 atoms): 35 s each on one H200."]}